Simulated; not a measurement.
{"formula": "TlCuPaTe3", "space_group": "Cmcm", "property": "magnetic ground state among collinear orders", "method": {"name": "r²SCAN+rVV10", "program": "dft", "known_error": "On compounds of Ce, Yb and the actinides in our tests, it told rightly whether a magnet has a net moment or is an antiferromagnet in 29 of 41, and gave moments to 30 of 43 that have no magnetic order. Its competing phases and elements may have used any of our builds. Put on one zero, their energies agreed within 0.13 meV per atom in nine of ten, but about one magnetic run in fifty ended in another state."}, "notes": ["The moments are spins alone, and a site's is that within a sphere whose radius is about 0.4 of its atom's shortest bond.", "The values with spin–orbit coupling rest on a further run, with no atom moved and the spins started along c. All the others leave it out.", "Few compounds of Pa have been made, so a missing competing phase is likelier than usual.", "A partly filled 5f shell has several states in r²SCAN, and a calculation can end in one that is up to 0.1 eV per atom above the lowest, with another gap and another ranking of the magnetic orders.", "The moments on protactinium are the spins alone, without the orbital moment, which opposes the spin and is usually as large or larger. The real moments on protactinium, and their order, may be quite different, or they may vanish.", "The fillings of the 5f orbitals in these states weren't compared, so some of the difference between them may not be a coupling of the spins.", "With moments on an open 5f shell, the gap in r²SCAN+rVV10 was typically one to two thirds of HSE06's in our tests, both without spin–orbit coupling, which may narrow them.", "With spin–orbit coupling a gap in r²SCAN+rVV10 is usually too narrow, so it needn't be nearer the real one than the gap without."], "caution": "Some of these results are doubtful; see the notes after them.", "values": {"magnetic_order": "antiferromagnetic", "kind_of_order_is_decided_in_this_method": true, "net_moment_μB_per_formula_unit": 0.0, "site_moments_μB": {"Pa": [1.06, -1.06]}, "with_spin_orbit": {"sizes_of_spin_moments_μB": {"Pa": 0.96}}, "without_it_on_the_same_k_points": {"sizes_of_spin_moments_μB": {"Pa": 1.06}}, "list_of_orders": [{"order": "parallel spins", "energy_meV_per_magnetic_atom": 0}, {"order": "spins opposed in none of the Pa–Pa pairs at 4.21 Å, none at 5.66 Å and all at 8.01 Å", "energy_meV_per_magnetic_atom": 0.5}, {"order": "spins opposed in none of the Pa–Pa pairs at 4.21 Å, half at 5.66 Å and none at 8.01 Å", "energy_meV_per_magnetic_atom": 1.1}, {"order": "spins opposed in none of the Pa–Pa pairs at 4.21 Å, half at 5.66 Å and all at 8.01 Å", "energy_meV_per_magnetic_atom": 1.6}, {"order": "the ground state's order (spins opposed in all of the Pa–Pa pairs at 4.21 Å, all at 5.66 Å and half at 8.01 Å)", "energy_meV_per_magnetic_atom": 1.7}]}, "structure": {"cell": {"a": 4.325, "b": 15.165, "c": 11.381}, "sites": [["Tl", "4c", 0, 0.2483, 0.25], ["Cu", "4c", 0, 0.532, 0.25], ["Pa", "4a", 0, 0, 0], ["Te", "4c", 0, 0.9281, 0.25], ["Te", "8f", 0, 0.3636, 0.5657]], "relaxed_in": "r²SCAN+rVV10", "starting_structure": "a calculated one from the Open Quantum Materials Database"}, "ground_state": {"method": "r²SCAN+rVV10", "program": "dft", "energy_above_hull_meV_per_atom": 0}, "notes_on_the_results": {"notes": ["By their coarse meshes of k-points, the list's energies can be several meV off.", "Spins are opposed in all of the Pa–Pa pairs at 4.33 Å and in all at 5.69 Å. The spins form alternating (112) layers, 3.4 Å apart.", "This is the lowest state found from ten collinear starts. The list's distances and energies, per Pa, are from rougher runs with fewer k-points, on the structure relaxed from parallel spins. With the two compared states relaxed and with the full k-points, this state lies 26 meV per Pa below parallel spins. The list leaves out further states, from +3.1 up. In the list, the states at 0, +0.5, +1.1 and +1.6 are metals.", "This order ends lower than in the list, after a relaxation that strains the crystal by up to 2.7%.", "The ground state's band edges weren't searched for again with spin–orbit coupling, so its gap with that may be too wide."]}}